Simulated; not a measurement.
{"film": "Ru", "face": "Ru(0001)", "precursor": "Ru(acac)3", "co_reactants": ["O2"], "abbreviations": {"Hacac": "acetylacetone (enol), C5H8O2", "acac": "acetylacetonate, C5H7O2"}, "about": "A calculated cycle of thermal atomic layer deposition (ALD), in growth on one face of the film itself, so it says nothing of nucleation on another material. Its values are calculated, and use a measurement only where they say so. The precursor and the process may never have been tried, and volatility wasn't calculated. * marks an adsorbed species, (g) a gas and (s) a solid. Formulas show which atoms are joined, and no multiple bonds.", "caveat": "In rev-vdW-DF2's tests of this slab with Cl, CO and an adatom, a finer k-mesh than the energies' moved an energy of adsorption by up to 0.01 eV (0.5%), a wider cell (where the site was the same) by 0.01 eV (0.6%), and more held layers by 0.07 eV (3.3%), where the percentages are of those energies' mean size.", "series": ["Thermal ALD on Ru(0001) with O2, in which the metal's precursor changes", "Thermal ALD on Ru(0001) from Ru(acac)3, in which the co-reactant changes", "Thermal ALD from Ru(acac)3 and O2, in which the film or its face changes"], "conditions": "Ru(acac)3 at 10 Pa for 2 s, then O2 at 100 Pa for 10 s, each followed by 5 s in vacuum.", "method": {"slab": "The slab was cut from the crystal at rev-vdW-DF2's lattice (a = 2.711, c = 4.276 Å), and is 6.4 Å thick, with its lowest 50% of atoms held.", "dft": "Plane-wave PAW DFT in our DFT code. Each adsorbed fragment and each step was calculated alone on a slab about 11 to 14 Å wide. Learned potentials proposed poses and paths, and rev-vdW-DF2 gave the structures and the adsorbates' harmonic vibrations. r²SCAN+rVV10, optB88-vdW and RPBE are single points on those. optB88-vdW is close kin to rev-vdW-DF2, so their agreement shows little. RPBE has no dispersion, and can leave a molecule unbound on those structures, which acts as a false barrier to its landing, so its kinetics means little for bulky precursors.", "network": "The steps were listed by rule: the loss of each ligand, the scissions of small fragments, chosen transfers of H and of ligands, and the ways to volatile products. A step outside that list may be faster. A metal complex or silane that any of our cycles doses is taken only in the pose in which it lands, even where a step makes it on the face. Some have a form that is lower by 0.2 to about 2 eV, so such a step can be far too slow. A larger ligand breaks down only by the one or two routes that a rough search with the learned potential PET-MAD found easiest, and takes H in one order. That choice matters: for one Ru precursor, adding other cycles' carbon fragments cut the growth 7 to 600 times, and the precursor's own deposition thousands of times.", "rates": "Harmonic transition-state theory, on the adsorbates' own modes less a saddle's lowest, with those under 50 cm⁻¹ raised to that, and ideal gases with their full entropy. There's no tunnelling, and equivalent paths count once. Diffusion and a molecule's landing in its adsorbed state are assumed to have no barrier. An atom joins or leaves a solid, with no barrier, as a bare adatom. On a flat face a lone one usually lies well above the solid, so the last ligand may leave more easily at a real step or island. A metal atom can also do so with one of the face's O, as at a kink, and in a further run with one halogen. Either can give etching, which may or may not be real. Where DFT's layers of a compound film's own elements, or of Al or Zn, gather into islands, atoms also pass straight between those and the solids, which can speed etching as well as growth, though a step's values are a lone adatom's. Other atoms first have to leave theirs.", "simulation": "Our own mean-field rate equations, with 15 sites a nm² and nothing fitted to measurements, ran from the clean face for up to 100 cycles. Residues can go on building up for thousands, so even a growth that isn't marked as still changing may later fall, or stop. By-products never return, one with a metal, Si or B but no C or H leaves no faster than its vapour pressure in that functional allows (where it isn't also a reactant, and the calculated solids and 100 Pa of O2 can make it up; RPBE's is often many powers of ten above the others', and can give false etching), and the face keeps its structure. In a cycle, residues stay on top and block the face, and a solid that their chemical potentials favour is only noted. The precursor was also run by itself, on the steps that all its cycles on this face share, and once more with its metal's carbides, nitrides, oxides and phosphides free to grow and one atomic layer of the film within reach. Any carbon of its own can also become graphite, with no barrier, in a third such run, and in no other. In those three its own O, and its N except on a nitride, are crowded as its other fragments are. No other solid has a surface of its own, so the model can miss the growth of an oxide that ends a real window. The cycles ended sooner only where they repeated exactly, or were very slow to integrate. Any others are marked as still changing if their deposit varied by over 5% plus 0.005 atoms a nm² in the last 30, unless they swing. A swing's mean can depend on the time steps. Bare foreign adatoms that are under 1e-20 a site name no solid, unless the face also holds islands of them, or bare carbon chains.", "crowding": "A fragment's binding weakens as in DFT's layers of it, or of one with the same two or more atoms other than H, and steeply beyond the densest, which a small cell can make too sharp for a large ligand. Any other, and NH3, is raised by the layer's spreading pressure times its van der Waals footprint, and if it's volatile by at most its binding. Any attraction in DFT's layers is left out, unless single atoms gather into islands. A gas with a calculated vapour pressure counts as volatile above 1e-4 Pa, a sharp switch that can itself start or stop the growth. Only this cycle's own layers lend their curves, so another cycle on this face may crowd the same fragment differently. A molecule that may lie on top of the layer takes almost no room, so one that evaporates slowly can pile up past a layer. A metal complex's saddle is raised as its reactants are, and any other by the mean of its two sides. There are no hydrogen bonds between unlike species, so NH3 and H2O are hindered too much. In 5678 of our rev-vdW-DF2 calculations of a fragment or a saddle in a layer of another, made after this rule was chosen, the mean rise was 0.52 eV, and 0.80 eV by this rule, whose mean error was 0.50 eV (77% of the rises' mean size). 40% of those layers were of O, CO, Cl or F, and 75% on pure metals. A full layer can jam, since a step's products need their whole size in it, which can give a false lack of growth. Growth can be very sensitive to those sizes: making one residue 7% smaller cut one cycle's a hundredfold, and giving fragments that differ only in H their own sizes, in place of one, moved some onsets by over 200 K, in several functionals alike. The model also assumes that H crowds only H, that bare metal atoms crowd only each other, that a co-reactant's own O, N, halogen, Si, B, Al or Zn species crowd only each other (but for O beside a halide or oxide precursor), and that all the rest crowd each other. In DFT's layers those groups do crowd each other. The assumption stands in for a real layer's defects and for reactions on top of it, so the groups' amounts can add up to more than a real face holds. One further run has a single group. Where a layer was calculated in two cells, and its lone fragment binds more strongly in the wider one than in the narrower, that gain is left out, as is any smaller repulsion."}, "checks_against_measurements": ["This model missed our pass mark against published processes (70% of each outcome right, and temperatures within 50 K, better than guessing their median and 75% in order). So did an earlier version, whose cases guided its changes. It ran at its own doses, on flat faces, and is fitted to no case, but wasn't built blind to any. Growth counted, self-limited or not, at any temperature that the paper tried, unless one foreign solid stayed favoured. The figures are rev-vdW-DF2's. Its new cases are too few for a pass. Of 6 processes that grew the metal, it grew it in 3, but all of those are just old cases with one more dose. In 6 that grew an oxide or a nitride, it grew no metal, but nothing else either. For 7 precursors, its temperatures of decomposition were a mean 219 K from the published ones (42% of the absolute temperature; +162 K with its sign), or 120 K (23%; +40 K) if their carbon can become graphite, against 85 K for guessing their median. Many of the published ones are only upper bounds, and one is disputed. On the old cases, which are no test of the changes, it grew the metal in 19 of the 24 that did (RPBE in 4, and rev-vdW-DF2 in 2 if every adsorbate crowds every other), and wrongly in 3 of the 11 that didn't. It was off by 78 K (16%; +58 K) in 18 lowest reported temperatures of growth, against 47 K for guessing, and by 267 K (50%; +255 K) in 8 of decomposition, or 126 K (24%; +37 K) with graphite, against 86 K. Temperatures outside 50 to 650 °C count as those ends, and without graphite 9 of the 15 precursors didn't decompose below 650 °C. Most of the processes that grew the metal burn the ligands of Ru, Rh or Ir, and none confirms the model's growth from a chloride, or of a silicide or an aluminide.", "Against the tabulated enthalpies of 26 whole reactions of 12 precursors (halides, carbonyls and RuO₄), for each molecule of precursor, the mean absolute error was 1.57 eV (47% of the mean size) in rev-vdW-DF2, 1.59 (47%) in r²SCAN+rVV10, 1.94 (57%) in optB88-vdW and 1.76 (52%) in RPBE. Every one was too far uphill in every method, so the methods' spread doesn't show this error. VASP repeated three of them in all but RPBE, and was a further 0.05 to 0.36 eV uphill (2% to 13% of the error). In rev-vdW-DF2, 93 differences between them of over 0.3 eV (5.1 on average) were 15% off, and 95% had the right sign. So rev-vdW-DF2 missed our pass mark (0.5 eV and 15%). For 3 that burn two precursors' ligands, the mean absolute error was 5.53 eV (8.9% of the mean size) in rev-vdW-DF2, 4.46 (7.1%) in r²SCAN+rVV10, 5.67 (9.1%) in optB88-vdW and 4.88 (7.8%) in RPBE. So rev-vdW-DF2 missed our pass mark (the same).", "Against 15 barriers of small molecules on Ru, Rh, Ir and NiAl, derived from measurements (three are those of functionals that match molecular beams, one of them RPBE), the mean absolute error was 0.41 eV (46% of the mean size) in rev-vdW-DF2, 0.50 (55%) in r²SCAN+rVV10, 0.35 (39%) in optB88-vdW and 0.16 (18%) in RPBE. On average rev-vdW-DF2 put the 7 from the gas 0.56 eV (77%) too low, the 5 splittings on the surface 0.29 eV (31%) too low and the 3 recombinations 0.28 eV (22%) too high. In rev-vdW-DF2, 29 differences between them of over 0.2 eV (0.87 on average) were 58% off, and 86% had the right sign. So rev-vdW-DF2 missed our pass mark (0.2 eV and 25%, with differences under 50% off and 85% right in sign). RPBE met it. Trends between faces are barely tested. No measured case had a halogen, a precursor or a large ligand, or was on Mo or a silicide.", "Against 9 binding energies of H, O and small molecules on Ru, Rh and Ir, derived from measurements, the mean absolute error was 0.33 eV (29% of the mean size) in rev-vdW-DF2, 0.49 (43%) in r²SCAN+rVV10, 0.33 (29%) in optB88-vdW and 0.29 (25%) in RPBE. In rev-vdW-DF2, all of them were too strong. RPBE's error is mostly that of NH₃ and two alkanes, which it binds too weakly or not at all. In rev-vdW-DF2, 7 differences between them of over 0.2 eV (0.61 on average) were 25% off, and 100% had the right sign. So rev-vdW-DF2 missed our pass mark (0.2 eV and 25%, with differences under 50% off and 85% right in sign). Trends between faces are barely tested. No measured case had a halogen, a precursor or a large ligand, or was on Mo or a compound."], "this_network": {"fragments": 67, "steps": {"with a saddle": 124, "with no saddle on their lowest proposed path": 3, "with an estimated top": 2}, "layers": 11}, "how_steps_are_given": "Each functional's list is the reaction energy and the barrier (electronic, in eV), and log10 of the rate constant per second at 200, 300 and 400 °C. All are for the bare face, and count from reactants that lie apart, so crowding changes them. A rate is the constant times each reactant's coverage, and a landing's is for one site at its dose's pressure. The bonds and the prefactor are rev-vdW-DF2's, and the prefactor goes with the electronic barrier at 300 °C. The lists of fastest steps rank only scissions, chosen transfers and desorption, and not additions or most other reverse steps, which may be faster.", "cycle": {"simulation": "rev-vdW-DF2's at 300 °C", "outcome": "self-limited growth", "its last cycle's balance for each Ru atom, to two figures, without traces but with side reactions, which an endless supply of gas can make huge": "Ru(acac)3(g) + 9.9 O2(g) → Ru(s) + 11 CO2(g) + 4.3 CO(g) + 10 H2(g) + 0.06 H2O(g)", "route": "One closed route along that cycle's net flows, for one unit of Ru. Others run beside it, so its net reaction needn't be the balance.", "net": {"reaction": "Ru(acac)3(g) + 12 O2(g) → Ru(s) + 15 CO2(g) + 21/2 H2(g)", "electronic energy, and free energy at 200, 300 and 400 °C with each gas at 1 bar, in eV": {"rev-vdW-DF2": [-45.52, -54.44, -55.93, -57.45], "r²SCAN+rVV10": [-43.67, -52.59, -54.07, -55.59], "optB88-vdW": [-45.58, -54.5, -55.98, -57.5], "RPBE": [-46.35, -55.26, -56.75, -58.27]}, "agreement": "The functionals agree on the sign at 300 °C, where they differ by up to 2.68 eV, or 5% of its mean size.", "by_other_methods": {"about": "Enthalpy at 298 K, partly from measurement. The gases and the solid's free atoms are in each method, in Gaussians, with rev-vdW-DF2's vibrations. The atoms condense by their elements' measured enthalpies of sublimation (CRC Handbook, 2000), and a compound forms from its elements in rev-vdW-DF2. It has no spin–orbit coupling, whose lowering of a heavy atom would put deposition further downhill. No rate or simulation uses it. Against the tabulated enthalpies of 12 reductions of gaseous halides and oxides by H₂, the mean absolute error was 0.46 eV (20% of the mean size) in ωB97M-V, 0.55 (23%) in ωB97M(2) and 0.35 (15%) in CCSD(T). So ωB97M-V missed our pass mark (0.5 eV and 15%). On the 26 reactions by which the slabs' methods were checked, the mean absolute error was 0.72 eV (21% of the mean size) in ωB97M-V, 0.85 (25%) in ωB97M(2) and 0.32 (9.4%) in CCSD(T). On the 3 that burn ligands, the mean absolute error was 1.68 eV (2.7% of the mean size) in ωB97M-V, 1.68 (2.7%) in ωB97M(2) and 0.32 (2.1%) in CCSD(T) (on the 1 that gave a value). No scored case had Rh or Ir.", "enthalpy_at_25_°C_eV": {"ωB97M-V": -48.64, "ωB97M(2)": -49.03}}}, "doses": [{"dose": "Ru(acac)3", "sum": "Ru(acac)3(g) + 9 O* → Ru(s) + 15/2 CO2(g) + 21/2 H2(g) + 15/2 C*", "steps": [{"step": "Ru(acac)3(g) → Ru(acac)3*", "rev-vdW-DF2": [-3.3, 0.0, 3.6, 3.6, 3.5], "r²SCAN+rVV10": [-3.88, 0.0, 3.6, 3.6, 3.5], "optB88-vdW": [-3.23, 0.0, 3.6, 3.6, 3.5], "RPBE": [1.01, 1.01, -16.8, -15.0, -13.7]}, {"step": "Ru(acac)3* → Ru(CH3C(O)CHC(CH2)O)(acac)2* + H*", "rev-vdW-DF2": [-1.77, 0.24, 11.6, 11.9, 12.0], "r²SCAN+rVV10": [-2.25, 0.13, 12.8, 12.8, 12.8], "optB88-vdW": [-1.5, 0.34, 10.5, 10.9, 11.3], "RPBE": [-0.39, 0.28, 11.2, 11.5, 11.7], "bonds_at_the_saddle": "C–H 1.42 Å", "log10_prefactor": 14.0}, {"step": "Ru(CH3C(O)CHC(CH2)O)(acac)2* → Ru(acac)2* + CH3C(O)CHC(CH2)O*", "rev-vdW-DF2": [-0.54, 0.59, 7.0, 8.1, 8.9], "r²SCAN+rVV10": [-0.44, 0.82, 4.5, 6.1, 7.2], "optB88-vdW": [-0.43, 0.57, 7.3, 8.3, 9.1], "RPBE": [-0.67, 0.37, 9.4, 10.1, 10.6], "bonds_at_the_saddle": "Ru–O 2.77 Å", "log10_prefactor": 13.3}, {"step": "Ru(acac)2* → Ru(CH3C(O)CHC(CH2)O)(acac)* + H*", "rev-vdW-DF2": [-0.67, 0.23, 11.9, 12.1, 12.3], "r²SCAN+rVV10": [-0.81, 0.16, 12.7, 12.8, 12.9], "optB88-vdW": [-0.61, 0.32, 11.0, 11.3, 11.6], "RPBE": [-0.55, 0.34, 10.7, 11.1, 11.4], "bonds_at_the_saddle": "C–H 1.40 Å", "log10_prefactor": 14.1}, {"step": "Ru(CH3C(O)CHC(CH2)O)(acac)* → Ru(acac)* + CH3C(O)CHC(CH2)O*", "note": "Its top is the highest of several saddles.", "rev-vdW-DF2": [0.34, 1.27, 0.2, 2.5, 4.1], "r²SCAN+rVV10": [0.42, 1.4, -1.2, 1.3, 3.1], "optB88-vdW": [0.26, 1.33, -0.4, 2.0, 3.7], "RPBE": [-0.86, 1.04, 2.6, 4.5, 5.8], "bonds_at_the_saddle": "Ru–O 2.94 Å", "log10_prefactor": 13.6}, {"step": "Ru(acac)* → Ru(CH3C(O)CHC(CH2)O)* + H*", "rev-vdW-DF2": [-0.72, 0.23, 10.7, 10.9, 11.0], "r²SCAN+rVV10": [-0.91, 0.08, 12.4, 12.2, 12.1], "optB88-vdW": [-0.56, 0.43, 8.6, 9.2, 9.5], "RPBE": [0.11, 1.06, 1.9, 3.6, 4.8], "bonds_at_the_saddle": "C–H 1.39 Å", "log10_prefactor": 12.9}, {"step": "Ru(CH3C(O)CHC(CH2)O)* → Ru* + CH3C(O)CHC(CH2)O*", "rev-vdW-DF2": [-0.05, 0.51, 7.1, 8.0, 8.7], "r²SCAN+rVV10": [-0.1, 0.51, 7.1, 8.0, 8.7], "optB88-vdW": [0.04, 0.51, 7.1, 8.0, 8.7], "RPBE": [0.18, 0.55, 6.7, 7.7, 8.4], "bonds_at_the_saddle": "Ru–O 2.33 Å", "log10_prefactor": 12.5}, {"step": "CH3C(O)CHC(CH2)O* → CH2C(O)CHC(CH2)O* + H*", "times": "3", "rev-vdW-DF2": [-0.6, 0.17, 11.9, 12.1, 12.2], "r²SCAN+rVV10": [-0.65, 0.18, 11.8, 12.0, 12.1], "optB88-vdW": [-0.53, 0.25, 11.0, 11.3, 11.5], "RPBE": [-0.47, 0.27, 10.9, 11.2, 11.4], "bonds_at_the_saddle": "C–H 1.44 Å", "log10_prefactor": 13.5}, {"step": "CH2C(O)CHC(CH2)O* → CH2C(O)CHC(CH)O* + H*", "times": "3", "rev-vdW-DF2": [0.43, 0.96, 4.6, 6.2, 7.2], "r²SCAN+rVV10": [0.42, 0.98, 4.4, 6.0, 7.1], "optB88-vdW": [0.56, 1.09, 3.3, 5.0, 6.3], "RPBE": [0.59, 1.13, 2.9, 4.7, 6.0], "bonds_at_the_saddle": "C–H 1.65 Å", "log10_prefactor": 14.6}, {"step": "CH2C(O)CHC(CH)O* → CH2C(O)CHC(C)O* + H*", "times": "3", "rev-vdW-DF2": [-0.2, 0.45, 9.4, 10.1, 10.6], "r²SCAN+rVV10": [-0.29, 0.41, 9.9, 10.5, 10.9], "optB88-vdW": [-0.16, 0.5, 8.9, 9.7, 10.2], "RPBE": [-0.2, 0.45, 9.4, 10.1, 10.5], "bonds_at_the_saddle": "C–H 1.62 Å", "log10_prefactor": 14.0}, {"step": "CH2C(O)CHC(C)O* → CH2C(CH)O* + CCO*", "times": "3", "rev-vdW-DF2": [0.13, 0.92, 5.1, 6.7, 7.9], "r²SCAN+rVV10": [0.21, 1.06, 3.6, 5.5, 6.9], "optB88-vdW": [0.12, 0.91, 5.2, 6.8, 8.0], "RPBE": [-0.25, 0.66, 7.9, 9.1, 9.9], "bonds_at_the_saddle": "C–C 1.93 Å", "log10_prefactor": 14.9}, {"step": "CH2C(CH)O* → CH2C(C)O* + H*", "times": "3", "rev-vdW-DF2": [-0.27, 0.37, 10.2, 10.7, 11.1], "r²SCAN+rVV10": [-0.33, 0.36, 10.3, 10.8, 11.2], "optB88-vdW": [-0.23, 0.41, 9.7, 10.3, 10.8], "RPBE": [-0.22, 0.41, 9.7, 10.3, 10.8], "bonds_at_the_saddle": "C–H 1.61 Å", "log10_prefactor": 14.0}, {"step": "CH2C(C)O* → CCO* + CH2*", "times": "3", "rev-vdW-DF2": [-0.27, 0.54, 8.8, 9.7, 10.3], "r²SCAN+rVV10": [-0.24, 0.63, 7.9, 9.0, 9.7], "optB88-vdW": [-0.24, 0.61, 8.1, 9.1, 9.8], "RPBE": [-0.49, 0.41, 10.3, 10.9, 11.3], "bonds_at_the_saddle": "C–C 1.91 Å", "log10_prefactor": 14.5}, {"step": "CH2* → CH* + H*", "times": "3", "rev-vdW-DF2": [-0.59, 0.07, 12.9, 12.9, 13.0], "r²SCAN+rVV10": [-0.65, 0.06, 13.0, 13.0, 13.0], "optB88-vdW": [-0.57, 0.08, 12.7, 12.8, 12.8], "RPBE": [-0.55, 0.07, 12.8, 12.9, 12.9], "bonds_at_the_saddle": "C–H 1.50 Å", "log10_prefactor": 13.5}, {"step": "2 CH* → C2H2*", "times": "3/2", "rev-vdW-DF2": [0.42, 1.22, -0.2, 2.1, 3.7], "r²SCAN+rVV10": [0.53, 1.34, -1.6, 1.0, 2.7], "optB88-vdW": [0.45, 1.23, -0.4, 2.0, 3.6], "RPBE": [0.38, 1.17, 0.3, 2.5, 4.1], "bonds_at_the_saddle": "C–C 2.09 Å", "log10_prefactor": 12.8}, {"step": "C2H2* → CHC* + H*", "times": "3/2", "rev-vdW-DF2": [-0.07, 0.68, 7.3, 8.3, 9.1], "r²SCAN+rVV10": [-0.15, 0.65, 7.6, 8.6, 9.4], "optB88-vdW": [-0.02, 0.73, 6.7, 7.9, 8.8], "RPBE": [-0.01, 0.74, 6.6, 7.8, 8.7], "bonds_at_the_saddle": "C–H 1.59 Å", "log10_prefactor": 14.3}, {"step": "CHC* → C2* + H*", "times": "3/2", "rev-vdW-DF2": [0.48, 1.31, 0.7, 2.9, 4.5], "r²SCAN+rVV10": [0.42, 1.31, 0.7, 2.9, 4.5], "optB88-vdW": [0.52, 1.35, 0.3, 2.6, 4.2], "RPBE": [0.55, 1.37, 0.0, 2.4, 4.0], "bonds_at_the_saddle": "C–H 1.60 Å", "log10_prefactor": 14.4}, {"step": "C2* + O* → CCO*", "times": "3/2", "rev-vdW-DF2": [0.15, 2.1, -9.1, -5.2, -2.5], "r²SCAN+rVV10": [0.38, 2.34, -11.6, -7.3, -4.2], "optB88-vdW": [0.06, 2.11, -9.2, -5.3, -2.5], "RPBE": [-0.3, 2.02, -8.3, -4.5, -1.9], "bonds_at_the_saddle": "C–O 1.78 Å", "log10_prefactor": 13.3}, {"step": "CCO* → CO* + C*", "times": "15/2", "rev-vdW-DF2": [-0.63, 0.38, 9.0, 9.6, 10.0], "r²SCAN+rVV10": [-0.81, 0.31, 9.7, 10.2, 10.6], "optB88-vdW": [-0.62, 0.43, 8.4, 9.2, 9.7], "RPBE": [-0.59, 0.44, 8.4, 9.1, 9.6], "bonds_at_the_saddle": "C–C 1.76 Å", "log10_prefactor": 13.0}, {"step": "CO* + O* → CO2*", "times": "15/2", "rev-vdW-DF2": [1.39, 1.67, -4.9, -1.8, 0.4], "r²SCAN+rVV10": [1.45, 1.85, -6.7, -3.3, -0.9], "optB88-vdW": [1.46, 1.68, -5.0, -1.9, 0.3], "RPBE": [1.5, 1.68, -4.9, -1.8, 0.3], "bonds_at_the_saddle": "O–C 1.69 Å", "log10_prefactor": 12.9}, {"step": "CO2* → CO2(g)", "times": "15/2", "rev-vdW-DF2": [0.5, 0.5, 10.9, 11.8, 12.4], "r²SCAN+rVV10": [0.74, 0.74, 8.3, 9.7, 10.6], "optB88-vdW": [0.45, 0.45, 11.4, 12.2, 12.8], "RPBE": [-0.37, 0.0, 13.0, 13.1, 13.1], "log10_prefactor": 16.2}, {"step": "2 H* → H2*, with no saddle by assumption", "times": "21/2", "note": "Many starts of H2* fell apart as they relaxed on the learned potential PET-MAD, so the simulation lets it split and rejoin with no saddle, beside any path that has one. DFT didn't test that.", "reaction_energy_eV": {"rev-vdW-DF2": 0.71, "r²SCAN+rVV10": 0.77, "optB88-vdW": 0.67, "RPBE": 0.66}}, {"step": "H2* → H2(g)", "times": "21/2", "rev-vdW-DF2": [0.52, 0.52, 9.1, 9.9, 10.5], "r²SCAN+rVV10": [0.69, 0.69, 7.3, 8.5, 9.3], "optB88-vdW": [0.44, 0.44, 9.9, 10.6, 11.1], "RPBE": [0.28, 0.28, 11.6, 12.0, 12.3], "log10_prefactor": 14.5}, {"step": "Ru* → Ru(s)", "reaction_energy_eV": {"rev-vdW-DF2": -1.34, "r²SCAN+rVV10": -1.37, "optB88-vdW": -1.26, "RPBE": -1.24}}]}, {"dose": "O2", "sum": "12 O2(g) + 15/2 C* → 15/2 CO2(g) + 9 O*", "steps": [{"step": "O2(g) → O2*", "times": "12", "rev-vdW-DF2": [-1.0, 0.0, 5.2, 5.1, 5.1], "r²SCAN+rVV10": [-0.82, 0.0, 5.2, 5.1, 5.1], "optB88-vdW": [-1.02, 0.0, 5.2, 5.1, 5.1], "RPBE": [-0.36, 0.0, 5.2, 5.0, 4.7]}, {"step": "O2* → 2 O*, with no saddle by assumption", "times": "12", "note": "Many starts of O2* fell apart as they relaxed on the learned potential PET-MAD, so the simulation lets it split and rejoin with no saddle, beside any path that has one. DFT didn't test that.", "reaction_energy_eV": {"rev-vdW-DF2": -5.12, "r²SCAN+rVV10": -5.59, "optB88-vdW": -5.11, "RPBE": -4.73}}, {"step": "C* + O* → CO*", "times": "15/2", "rev-vdW-DF2": [0.25, 2.28, -10.4, -6.1, -3.2], "r²SCAN+rVV10": [0.44, 2.51, -12.7, -8.1, -4.8], "optB88-vdW": [0.18, 2.3, -10.6, -6.3, -3.3], "RPBE": [-0.21, 2.21, -9.6, -5.5, -2.6], "bonds_at_the_saddle": "C–O 1.77 Å", "log10_prefactor": 13.9}, {"step": "CO* + O* → CO2*", "times": "15/2", "values": "as above"}, {"step": "CO2* → CO2(g)", "times": "15/2", "values": "as above"}]}]}, "competing_reactions": {"fastest_steps_of_each_reactant_and_ligand": {"Ru(acac)3*": [{"step": "Ru(acac)3* → Ru(CH3C(O)CHC(CH2)O)(acac)2* + H*", "values": "as above"}, {"step": "Ru(acac)3* → Ru(acac)2* + acac*", "note": "Its top is the highest of several saddles.", "rev-vdW-DF2": [-1.77, 0.41, 8.1, 8.9, 9.5], "r²SCAN+rVV10": [-1.97, 0.45, 7.7, 8.6, 9.2], "optB88-vdW": [-1.48, 0.37, 8.5, 9.3, 9.8], "RPBE": [-0.64, 0.32, 9.1, 9.8, 10.2], "bonds_at_the_saddle": "Ru–O 2.08 Å", "log10_prefactor": 12.5}, {"step": "Ru(acac)3* + H* → Ru(acac)2* + Hacac*", "note": "Its top isn't a converged saddle, but is held where a learned potential's was.", "rev-vdW-DF2": [-1.18, 1.11, 1.6, 3.7, 5.1], "r²SCAN+rVV10": [-1.3, 1.11, 1.7, 3.7, 5.2], "optB88-vdW": [-0.93, 1.08, 1.9, 3.9, 5.3], "RPBE": [-0.16, 0.96, 3.2, 5.0, 6.3], "log10_prefactor": 13.4}, {"step": "Ru(acac)3* → Ru(acac)3(g)", "rev-vdW-DF2": [3.3, 3.3, -12.5, -6.3, -1.9], "r²SCAN+rVV10": [3.88, 3.88, -18.7, -11.4, -6.3], "optB88-vdW": [3.23, 3.23, -11.8, -5.7, -1.4], "RPBE": [-1.01, 0.0, 13.0, 13.1, 13.1], "log10_prefactor": 22.7}], "O2*": [{"step": "O2* → 2 O*", "note": "Its lowest proposed path had no saddle. Any further barrier is the height of a pose on that path over the lowest one.", "rev-vdW-DF2": [-5.12, 0.0, 13.0, 13.1, 13.1], "r²SCAN+rVV10": [-5.59, 0.0, 13.0, 13.1, 13.1], "optB88-vdW": [-5.11, 0.0, 13.0, 13.1, 13.1], "RPBE": [-4.73, 0.0, 13.0, 13.1, 13.1], "log10_prefactor": 13.1}, {"step": "O2* → O2(g)", "rev-vdW-DF2": [1.0, 1.0, 5.8, 7.5, 8.7], "r²SCAN+rVV10": [0.82, 0.82, 7.7, 9.1, 10.1], "optB88-vdW": [1.02, 1.02, 5.5, 7.3, 8.5], "RPBE": [0.36, 0.36, 12.6, 13.1, 13.1], "log10_prefactor": 16.3}], "acac*": [{"step": "acac* → CH3C(O)CHC(CH2)O* + H*", "rev-vdW-DF2": [-0.54, 0.24, 12.0, 12.2, 12.4], "r²SCAN+rVV10": [-0.72, 0.12, 13.0, 13.1, 13.1], "optB88-vdW": [-0.45, 0.34, 11.0, 11.4, 11.7], "RPBE": [-0.41, 0.34, 11.0, 11.4, 11.7], "bonds_at_the_saddle": "C–H 1.43 Å", "log10_prefactor": 14.4}, {"step": "acac* + O* → CH3C(O)CHC(CH2)O* + OH*", "rev-vdW-DF2": [0.19, 1.3, 1.2, 3.3, 4.8], "r²SCAN+rVV10": [0.09, 1.3, 1.2, 3.3, 4.8], "optB88-vdW": [0.24, 1.4, 0.1, 2.4, 4.0], "RPBE": [0.25, 1.36, 0.6, 2.8, 4.4], "bonds_at_the_saddle": "C–H 1.44 Å, H–O 1.39 Å", "log10_prefactor": 14.8}]}, "the_precursor_alone": {"about": "One dose and purge of the precursor on the clean face at 400 °C, in rev-vdW-DF2's simulation.", "gases_given_off_less_taken_up_per_nm2": {"H2(g)": 8.9, "CO(g)": 5.1, "Ru(acac)3(g)": -0.85}, "left_on_each_nm2": {"C2*": 2.9, "C*": 1.8}, "one_of_its_routes": "Ru(acac)3(g) → Ru(s) + 6 CO(g) + 21/2 H2(g) + 3 C2* + 3 C*", "steps": [{"step": "Ru(acac)3(g) → Ru(acac)3*", "values": "as above"}, {"step": "Ru(acac)3* → Ru(CH3C(O)CHC(CH2)O)(acac)2* + H*", "values": "as above"}, {"step": "Ru(CH3C(O)CHC(CH2)O)(acac)2* → Ru(acac)2* + CH3C(O)CHC(CH2)O*", "values": "as above"}, {"step": "Ru(acac)2* → Ru(CH3C(O)CHC(CH2)O)(acac)* + H*", "values": "as above"}, {"step": "Ru(CH3C(O)CHC(CH2)O)(acac)* → Ru(acac)* + CH3C(O)CHC(CH2)O*", "values": "as above"}, {"step": "Ru(acac)* → Ru(CH3C(O)CHC(CH2)O)* + H*", "values": "as above"}, {"step": "Ru(CH3C(O)CHC(CH2)O)* → Ru* + CH3C(O)CHC(CH2)O*", "values": "as above"}, {"step": "CH3C(O)CHC(CH2)O* → CH2C(O)CHC(CH2)O* + H*", "times": "3", "values": "as above"}, {"step": "CH2C(O)CHC(CH2)O* → CH2C(O)CHC(CH)O* + H*", "times": "3", "values": "as above"}, {"step": "CH2C(O)CHC(CH)O* → CH2C(O)CHC(C)O* + H*", "times": "3", "values": "as above"}, {"step": "CH2C(O)CHC(C)O* → CH2C(CH)O* + CCO*", "times": "3", "values": "as above"}, {"step": "CH2C(CH)O* → CH2C(C)O* + H*", "times": "3", "values": "as above"}, {"step": "CH2C(C)O* → CCO* + CH2*", "times": "3", "values": "as above"}, {"step": "CCO* → CO* + C*", "times": "6", "values": "as above"}, {"step": "CO* → CO(g)", "times": "6", "rev-vdW-DF2": [2.03, 2.03, -5.3, -1.7, 0.8], "r²SCAN+rVV10": [2.22, 2.22, -7.3, -3.4, -0.6], "optB88-vdW": [1.99, 1.99, -4.8, -1.3, 1.1], "RPBE": [1.65, 1.65, -1.2, 1.7, 3.7], "log10_prefactor": 16.2}, {"step": "CH2* → CH* + H*", "times": "3", "values": "as above"}, {"step": "CH* + C* → CHC*", "times": "3", "rev-vdW-DF2": [0.3, 1.35, -1.4, 1.1, 2.9], "r²SCAN+rVV10": [0.41, 1.48, -2.8, 0.0, 1.9], "optB88-vdW": [0.32, 1.36, -1.5, 1.1, 2.8], "RPBE": [0.26, 1.31, -0.9, 1.5, 3.2], "bonds_at_the_saddle": "C–C 2.12 Å", "log10_prefactor": 13.0}, {"step": "CHC* → C2* + H*", "times": "3", "values": "as above"}, {"step": "2 H* → H2*, with no saddle by assumption", "times": "21/2", "values": "as above"}, {"step": "H2* → H2(g)", "times": "21/2", "values": "as above"}, {"step": "Ru* → Ru(s)", "values": "as above"}]}, "by_thermodynamics": {"about": "Each reactant's most favourable overall reaction by itself or with the film, whatever its rate, among the calculated solids and this network's gases, by rev-vdW-DF2's free energy at 300 °C.", "Ru(acac)3": {"reaction": "Ru(acac)3(g) → Ru(s) + 27/4 C(s) + 3 CO2(g) + 21/4 CH4(g)", "electronic energy, and free energy at 200, 300 and 400 °C with each gas at 1 bar, in eV": {"rev-vdW-DF2": [-4.47, -9.47, -10.4, -11.32], "r²SCAN+rVV10": [-4.12, -9.11, -10.05, -10.97], "optB88-vdW": [-4.3, -9.3, -10.24, -11.15], "RPBE": [-5.27, -10.27, -11.2, -12.12]}, "agreement": "The functionals agree on the sign at 300 °C, where they differ by up to 1.15 eV, or 11% of its mean size."}, "O2": {"reaction": "Ru(s) + O2(g) → RuO2(s)", "electronic energy, and free energy at 200, 300 and 400 °C with each gas at 1 bar, in eV": {"rev-vdW-DF2": [-3.52, -2.56, -2.37, -2.18], "r²SCAN+rVV10": [-3.73, -2.77, -2.58, -2.4], "optB88-vdW": [-3.79, -2.83, -2.64, -2.45], "RPBE": [-2.5, -1.54, -1.35, -1.16]}, "agreement": "The functionals agree on the sign at 300 °C, where they differ by up to 1.29 eV, or 58% of its mean size."}}, "decomposition_in_the_gas": {"method": "Single points in Gaussian bases in our DFT code, on PBE0-D3(BJ) structures, for the single steps that a search with the learned potential OrbMol-v2 found likeliest. Saddles have transition-state theory's rates, and bonds that break without one a ceiling, from rejoining at every collision. The rates are for 10 Pa of the vapour in 100 Pa of N2, and are forward ones alone, so less is lost where the products rejoin. Surfaces, chains and routes of several steps aren't counted, and can be far faster. Against 5 measured rates of silanes' and aluminium alkyls' eliminations at high pressure, the rates were off by a mean factor of 18.1 in ωB97M-V, 19.8 in PBE0-D3(BJ) and 86.0 in r²SCAN-D4. As free-energy barriers, in ωB97M-V, 8 differences between them of over 0.2 eV (0.68 on average) were 29% off, and 100% had the right sign. So ωB97M-V missed our pass mark (tenfold, with differences under 50% off and 85% right in sign). No transition metal's rate was checked, nor the slowing at low pressure. These rates aren't in the simulation.", "Ru(acac)3": {"fastest_at_400_°C": "Ru(acac)3 → Ru(CH3C(O)CHCO)(acac)2 + CH3", "log10 of a ceiling on the calculated channels' forward rate per second at 200, 300 and 400 °C": {"ωB97M-V": [-11.2, -6.0, -2.2], "PBE0-D3(BJ)": [-10.8, -5.5, -1.7], "r²SCAN-D4": [-7.6, -3.1, 0.1], "ωB97M(2)": [-9.3, -4.5, -1.1]}}, "O2": {"fastest_at_400_°C": "O2 → 2 O", "log10 of a ceiling on the calculated channels' forward rate per second at 200, 300 and 400 °C": {"ωB97M-V": [-48.3, -38.7, -32.0], "PBE0-D3(BJ)": [-49.1, -39.4, -32.5], "r²SCAN-D4": [-51.4, -41.2, -34.1], "ωB97M(2)": [-47.9, -38.4, -31.7], "CCSD(T)": [-45.8, -36.6, -30.2]}}}}, "simulated_growth": {"about": "Simulated every 25 °C. Growth is the metal's atoms a nm² in the last cycle, and counts from 0.15. It's unlimited, as in chemical vapour deposition, if it's over 30 or if a dose of the precursor by itself still deposits over a quarter as much after 200 to 1,900 s of it, on the shared steps, which lack any traps or routes that this cycle's add. That deposit may then still be changing, by tenfold or more. What one reactant deposits otherwise is named at about that share, and etching is a net loss of the metal. Such rates assume an endless supply of gas. Self-limited growth needn't be saturated, since the cycle may clear the residues that stop a reactant by itself. A window is where growth is self-limited, the metal's share of the deposit is within 9 at.% of the film's, the precursor doesn't go on depositing with its residues, and no foreign solid is named. One is named only if it's favoured at the end of every dose (in unlimited growth, of the precursor's), among the elements and the incomplete set of compounds, nearly all binary, that were calculated. The face also has to hold over one atom a nm² of each of its foreign elements, even if only in whole ligands, so a solid may be favoured within a window too. Of several, the one that gains most for each of its atoms is named, though another may be more stable. Wherever growth passed those tests as self-limited, up to five cycles were also run with the precursor's dose 100 times as long, and likewise with that of any co-reactant with Al or Zn. The precursor's part of a deposit is its metal, and that co-reactant's is all the rest. Unless that part was then under 4.5 atoms a nm², or under 7.5 times the usual growth, whole runs followed with the dose 10 and 100 times as long, and one that swings gives its mean. A rise from one length to the next is steep if each usual dose's length adds over 0.15 atoms a nm², and over a quarter of the usual growth. Growth doesn't count as self-limited where that part passes 45 atoms a nm² (80 for the precursor on a metal, with a co-reactant of Si or B, or with one of Al or Zn where the precursor alone deposits under 0.15) with or after a steep rise, even if it then levels off. Where the hundredfold dose gave under 45, but over 13.5 and over 22.5 times the usual growth, a dose 1,000 times as long was run too, which counts only if its own rise is steep. All those runs start from the clean face, which a longer dose can poison sooner, so a rise can be missed. The amounts are given up to 400 °C, and not for the further runs. All four functionals put every checked deposition from a halide, a carbonyl or RuO4 too far uphill, by about half of its enthalpy's mean size, so a lack of growth, or etching, may be false even where they agree.", "doubt": "The precursor's carbon has no sink in the model's main runs, so any that stays shuts the face, and limits the growth by assumption. A lack of deposition by the precursor alone, or a window's upper end, is therefore no sign that it's stable. In the other limit, if its carbon can also become graphite with no barrier, which may be too easy, the precursor alone first goes on depositing at 175 °C in rev-vdW-DF2. Only bare C atoms and chains become graphite, so any other fragments can jam the face, and delay that by over 100 K. RuO2 leaves as fast as its vapour pressure in the model allows at 500 °C in RPBE. That rate is an upper bound, and the pressure can be several powers of ten off, so any etching, onset or end of growth there is unsure. Up to 400 °C the film is etched as RuO4 in only some functionals (350 to 400 °C in RPBE), so that may be their error. Whether rev-vdW-DF2 has a window rests on which adsorbates are assumed to crowd each other.", "rev-vdW-DF2": {"outcomes": {"50 to 125 °C": "no growth of Ru, with solid RuO2 favoured", "150 °C": "self-limited growth, with solid RuO2 favoured", "175 to 650 °C": "self-limited growth"}, "°C": [100, 150, 200, 250, 300, 350, 400], "Ru in a cycle": [0, 0.59, 1.3, 1.4, 1.4, 1.5, 1.5], "Ru from the precursor alone, with no sink for its carbon": [0, 0, 0, 0, 0, 0, 0], "Ru from the precursor alone, if its residues can form solids, and its carbon graphite, with no barrier": [0, 0.025, 0.96, 15, 150, 1100, 6000], "C left in broken ligands by its first dose": [9.2, 10, 16, 13, 11, 9.0, 7.7], "at_125_°C_where_the_cycles_give_no_growth": {"left_on_each_nm2": {"O*": 16, "RuO(acac)*": 2.0, "H*": 0.065}, "most_limiting_step": "The face is still slowly filling with O, of which the doses remove less than they bring."}}, "r²SCAN+rVV10": {"outcomes": {"50 to 150 °C": "no growth of Ru, with solid RuO2 favoured", "175 °C": "self-limited growth, with solid RuO2 favoured", "200 to 650 °C": "self-limited growth"}, "°C": [100, 150, 200, 250, 300, 350, 400], "Ru in a cycle": [0, 0, 0.7, 1.3, 1.5, 1.7, 1.9], "Ru from the precursor alone, with no sink for its carbon": [0, 0.0057, 0, 0, 0, 0, 0], "Ru from the precursor alone, if its residues can form solids, and its carbon graphite, with no barrier": [0, 0.0072, 0.12, 2.3, 28, 240, 1400], "C left in broken ligands by its first dose": [9.2, 9.1, 10, 15, 12, 12, 11], "at_150_°C_where_the_cycles_give_no_growth": {"left_on_each_nm2": {"O*": 16, "H*": 1.9, "RuO(acac)*": 1.4, "Ru(CH3C(O)CHC(CH2)O)(acac)*": 0.36}, "most_limiting_step": "Ru(CH3C(O)CHC(CH2)O)(acac)* → Ru(acac)* + CH3C(O)CHC(CH2)O*, in the dose and purge of O2. Its barrier on the bare face is 1.40 eV. Made ten times faster both ways, it raises the growth a few cycles later from 0.001 to 0.24, the most of 2 tried that pile up no residue. Over the last 20 of 200 more cycles the mean growth is 0.24 with that haste, and 4e-06 without."}}, "optB88-vdW": {"outcomes": {"50 to 150 °C": "no growth of Ru, with solid RuO2 favoured", "175 °C": "self-limited growth, with solid RuO2 favoured", "200 to 650 °C": "self-limited growth"}, "°C": [100, 150, 200, 250, 300, 350, 400], "Ru in a cycle": [0, 0.091, 1.1, 1.2, 1.2, 1.4, 1.4], "Ru from the precursor alone, with no sink for its carbon": [0, 0.013, 0, 0, 0, 0, 0], "Ru from the precursor alone, if its residues can form solids, and its carbon graphite, with no barrier": [0, 0.043, 1.3, 14, 160, 1000, 5100], "C left in broken ligands by its first dose": [9.1, 9.3, 13, 11, 9.2, 8.0, 7.0], "at_150_°C_where_the_cycles_give_no_growth": {"left_on_each_nm2": {"O*": 16, "RuO(acac)*": 1.1, "Ru(CH3C(O)CHC(CH2)O)(acac)*": 0.44}, "most_limiting_step": "Ru(CH3C(O)CHC(CH2)O)(acac)* → Ru(acac)* + CH3C(O)CHC(CH2)O*, in the dose and purge of O2. Its barrier on the bare face is 1.33 eV. Made ten times faster both ways, it raises the growth a few cycles later from 0.091 to 0.78, the most of 25 tried that pile up no residue. Over the last 20 of 200 more cycles the mean growth is 0.78 with that haste, and 0.091 without."}}, "RPBE": {"outcomes": {"50 to 325 °C": "no growth of Ru, with solid RuO2 favoured", "350 to 650 °C": "etching"}, "°C": [100, 150, 200, 250, 300, 350, 400], "Ru in a cycle": [0, 0, 0, 0, 0, -1.0, -1.1], "Ru from the precursor alone, with no sink for its carbon": [0, 0, 0, 0, 0, 0, 0], "Ru from the precursor alone, if its residues can form solids, and its carbon graphite, with no barrier": [0, 0, 0, 0, 0, 0, 0], "C left in broken ligands by its first dose": [0, 0, 0, 0, 0, 0, 0], "at_325_°C_where_the_cycles_give_no_growth": {"left_on_each_nm2": {"O*": 14}}}, "rev-vdW-DF2, if every adsorbate crowds every other": {"50 to 175 °C": "no growth of Ru, with solid RuO2 favoured", "200 to 275 °C": "no growth of Ru, with solid C favoured", "300 to 375 °C": "no growth of Ru, with solid RuO2 favoured", "400 °C": "self-limited growth, with solid C favoured", "425 to 525 °C": "no growth of Ru, with solid RuO2 favoured", "550 to 650 °C": "etching"}}, "one_simulated_cycle": {"about": "Cycle 3 of rev-vdW-DF2's simulation at 300 °C, on each nm². Only the largest amounts are given.", "doses": [{"dose": "Ru(acac)3", "gases_given_off_less_taken_up": {"H2(g)": 13, "CO2(g)": 6.8, "CO(g)": 5.9, "Ru(acac)3(g)": -1.4, "H2O(g)": 0.056}, "left_after_its_purge": {"O*": 4.4, "CHC*": 1.6, "C2*": 1.2, "CH*": 1.2, "C*": 1.0, "CCO*": 0.078}}, {"dose": "O2", "gases_given_off_less_taken_up": {"O2(g)": -14, "CO2(g)": 8.1, "H2(g)": 1.4, "H2O(g)": 0.027}, "left_after_its_purge": {"O*": 16}}]}, "simulated_window_up_to_400_°C": {"rev-vdW-DF2": "175 to 400 °C", "r²SCAN+rVV10": "200 to 400 °C", "optB88-vdW": "200 to 400 °C", "RPBE": "none", "agreement": "The functionals disagree on whether there is one.", "rev-vdW-DF2, if every adsorbate crowds every other": "none", "what the precursor's own deposition leaves of each window if its carbon can also become graphite with no barrier": {"rev-vdW-DF2": "175 °C", "r²SCAN+rVV10": "200 °C", "optB88-vdW": "none"}, "caveat": "Within rev-vdW-DF2's window, a long dose of the precursor by itself favours solid C. It might go on decomposing on that solid, which the model can't show, so a real window may end far lower.", "solids_within_a_cycle": "At 300 °C rev-vdW-DF2 favours solid C after Ru(acac)3, by 0.80 eV an atom; and RuO2 after O2, by 0.68 eV an atom. The model keeps such atoms on top, for another dose to remove, so a real film may be less pure, or that solid.", "self-limited growth, without the window's other conditions": {"rev-vdW-DF2": "150 to 400 °C", "r²SCAN+rVV10": "175 to 400 °C", "optB88-vdW": "175 to 400 °C", "RPBE": "none"}}}